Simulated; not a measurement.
{"formula": "Cs4PbBr6", "space_group": "R-3c", "property": "the gap and the moments in HISS, a hybrid with two range separations", "method": {"name": "a middle-range hybrid, starting from the crystal as relaxed in r²SCAN+rVV10", "program": "dft", "run_in": "HISS", "in_general": "HISS has exact exchange only at middle range (Lucero et al., 2012). Spin–orbit coupling and zero-point motion are left out. Allowing for those, in our tests it usually beat HSE06 in main-group semiconductors above 1.5 eV (tetrahedral ones mostly within 0.3), copper and silver halides, and wide-gap ionic crystals, though there it stays too narrow. Narrower gaps were too wide, and transition-metal oxides' by up to 3 eV. The DFT code gives the levels and the moments, and our own scripts find the band edges among them.", "caveats": ["Spin–orbit coupling, which is left out, may narrow this gap. In our tests on 186 insulators with lead, pooled over methods from PBE and r²SCAN to hybrids and G₀W₀, it took 0.3 eV off the gap in the median, and up to 1.4.", "The authors of HISS fitted its three parameters partly to the band gaps of a small set of solids, and this crystal may have been among them."]}, "notes": ["The DFT code calculated the crystal as relaxed in r²SCAN+rVV10, with no atom moved, in HISS, which has exact exchange only at middle range, on PBE: at most 36%, where two electrons are 0.8 Å apart, and none where they meet or are far apart."], "structure": {"cell": {"a": 13.597, "c": 17.244}, "sites": [["Cs", "6a", 0, 0, 0.25], ["Cs", "18e", 0.3769, 0, 0.25], ["Pb", "6b", 0, 0, 0], ["Br", "36f", 0.0297, 0.1948, 0.398]], "relaxed_in": "r²SCAN+rVV10", "starting_structure": "a measured one from the Crystallography Open Database"}, "values": {"band_gap_by_HISS_in_eV": 5.03, "excess_of_the_least_direct_gap_over_the_band_gap_by_HISS_in_eV": 0.02}, "notes_on_the_results": {"notes": ["Band gap (HISS): 5.03 eV, indirect, from the zone-boundary point k = (0, 0, 1.5) to Γ. The least direct gap is 5.04 eV, at Γ. Spin–orbit coupling, which is left out, may narrow this gap. In our tests on 186 insulators with lead, pooled over methods from PBE and r²SCAN to hybrids and G₀W₀, it took 0.3 eV off the gap in the median, and up to 1.4. r²SCAN+rVV10's own gap is 4.20 eV, and direct. Here k is in the reciprocal axes of the conventional cell."]}, "run_times": {"this_calculation": ["HISS single point (22 atoms, 2×2×2 k-mesh): 63 s on 32 vCPUs (AMD EPYC)."]}}